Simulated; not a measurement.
{"formula": "Cu2SiSe3", "space_group": "Cc", "property": "point defect", "of": {"defect": "Se on Si's site"}, "method": {"name": "r²SCAN supercell at one k-point, searched from several starting structures in PBEsol, corrected for its size, and set against HSE06's band edges", "program": "VASP 6.6.1, with our DFT code for the band edges and the permittivity, and pydefect 0.10.1 for the correction", "known_error": "This sort of defect wasn't checked systematically, but donors' levels deeper than 0.1 eV were 0.4 eV from measured ones on average, and anion vacancies' 0.6 eV; formation energies were 0.5 eV off for Schottky and Frenkel pairs, nearly all in halides, and a like calculation of neutral oxygen vacancies was 0.8 eV off."}, "notes": ["Charges from +2 to −2 were calculated, in a supercell of 48 atoms whose images lie 10.2 Å apart. There, at one mean-value k-point, away from Γ, VASP relaxed 17 defect structures with PBEsol, and then, with r²SCAN, the best at each charge that the defect held. A relaxation stops, often at its first step in the second functional, once it is predicted to gain under 4 meV more in the first or 8 meV in the second, and that gain is counted. One that runs out of steps may have up to 50 meV left. The size correction (after Kumagai and Oba) uses a static permittivity of 11.2 to 13.8 by axis.", "Only the nearest neighbours are listed, so longer bonds may be left out.", "The remaining notes are on the crystal's structure and ground state.", "r²SCAN puts Cu's and Ag's filled d levels too high, so such a compound's gap is typically 0.6 to 1.1 eV too narrow, and can close."], "caution": "Some of these results are doubtful; see the notes after them.", "structure": {"cell": {"a": 6.676, "b": 11.727, "c": 6.681, "beta": 108.48}, "sites": [["Cu", "4a", 0, 0.0867, 0], ["Cu", "4a", 0.0088, 0.2548, 0.5013], ["Si", "4a", 0.0262, 0.4151, 0.0227], ["Se", "4a", 0.3828, 0.4152, 0.1217], ["Se", "4a", 0.3876, 0.0786, 0.143], ["Se", "4a", 0.3875, 0.2418, 0.6251]], "relaxed_in": "r²SCAN", "starting_structure": "a calculated one from the Materials Project"}, "values": {"host_band_gap_eV": 1.4, "stable_charges": null, "transition_levels": [{"charges": "0/-1", "above_valence_band_eV": null, "below_conduction_band_eV": null}, {"charges": "-1/-2", "above_valence_band_eV": null, "below_conduction_band_eV": null}], "formation_energy_with_fermi_level_at_valence_band_top_eV": {"0": null, "-1": null, "-2": 4.59}, "formation_energy_with_fermi_level_in_mid_gap_eV": null, "growth_for_these_energies": {"favours_the_defect": "most", "chemical_potentials_from_elements_at_0_K_eV": {"Se": -0.62, "Si": -0.33}, "in_equilibrium_with": ["the phases into which the crystal would decompose, in its place", "solid Cu₃SiSe₄ from OQMD", "solid SiSe₂ (structure by analogy)"]}, "unpaired_electrons": {"0": 0, "-1": 1, "-2": 0}}, "ground_state": {"method": "r²SCAN", "program": "our DFT code", "energy_above_hull_meV_per_atom": 19, "magnetic_order": "none"}, "notes_on_the_results": {"notes": ["Aligned by the mean electrostatic potential, HSE06's valence-band top lies 0.57 eV below r²SCAN's, and its conduction-band bottom 0.14 eV above r²SCAN's, whose gap is 0.68 eV with the supercell's settings. Unless it is said below, a deep level stays put while those edges move, so its depth changes by that edge's shift.", "At a charge of 0, it has 3 Se at 2.37 to 2.84 Å, where Si had 4 Se at 2.26 to 2.41 Å, and lies 0.3 Å off the site. At a charge of −1, with one unpaired electron, it has 3 Se at 2.39 to 2.87 Å, where Si had 4 Se at 2.26 to 2.41 Å, and lies 0.8 Å off the site. At a charge of −2, it has 3 Se at 2.45 to 2.74 Å, where Si had 4 Se at 2.26 to 2.41 Å, and lies 0.8 Å off the site.", "These energies put the crystal 19 meV per atom above its competing phases of other formulas, which is within the functional's error, so it is taken as level with them, which narrows the chemical potentials' range or fixes them.", "The following capture's numbers are only for information, and aren't settled, since the energy of one of its two charges isn't. At a charge of −1 the defect can capture a hole from the valence-band top, which frees 0.78 eV. The atoms then move, by 5.9 amu^½ Å in mass-weighted distance, and give 0.07 eV to phonons, so the emission peaks at 0.70 eV. They relax too little within the cell for the phonons' energy to be told from noise, but by a classical estimate the band is 0.15 eV wide at half its height at 300 K. As it came, that energy is 17 meV, for a Huang–Rhys factor of 4.5, which is only for information. The two states' parabolas cross 1.7 eV up, which is the classical barrier to capture without light. Any error in HSE06's gap passes into these energies. With so little relaxation the barrier can't be told from noise either. In our tests in GaN, this method's emission peaks were 0.15 to 0.9 eV too low.", "This method gives each carrier all of its band edge's move from r²SCAN to HSE06, or none of it, though a carrier may really take a part. Carriers that several atoms near the defect share are given none, which may leave the calculated state too low at a charge of 0 and −1. So the energy at a charge of 0 or −1 turns on that, and isn't settled. That leaves the list of stable charges, the formation energy in mid-gap and the levels (0/−1) and (−1/−2) unsettled.", "By a count of its electrons it could be a donor, but no run at a positive charge gave a state that is counted. r²SCAN's valence band lies above HSE06's, and may cover a donor level. So any level near that band may be wrong, and a positive charge may be stable.", "These numbers aren't settled, and are only for information. The charges that came out stable are 0, −1 and −2. With the Fermi level at the valence-band top, the formation energy came out at 2.44 eV at a charge of 0 and 3.22 eV at −1. Counted from the valence-band top, the runs put the level (0/−1) at 0.78 eV and the level (−1/−2) at 1.37 eV. In mid-gap the formation energy came out at 2.44 eV."]}, "run_times": {"this_property": ["Our DFT code, r²SCAN single point (12 atoms, 36 k-points): 16 s on 4 vCPUs (AMD EPYC).", "Our DFT code, HSE06 single point with band energies (12 atoms, 4×4×4 k-mesh, bands at 1 k-point): 2.0 min on 16 vCPUs (AMD EPYC).", "Our DFT code, r²SCAN single point with band energies (12 atoms, 80 k-points, bands at 4 k-points): 26 s on 4 vCPUs (AMD EPYC).", "Our DFT code, r²SCAN DFPT Γ-point phonons, permittivity and Born charges with their ground state (12 atoms, 180 k-points, 180-point k-mesh for the density and further k-points of its own for the field's response): 3.1 min on 16 vCPUs (AMD EPYC).", "pydefect, finite-size charge corrections, 15 runs: 1 to 3 s each on 4 vCPUs (AMD EPYC), summing to 34 s.", "Its runs, timed or not, include those on the perfect crystal, and any on an element, but not those behind its hull of competing phases."]}}